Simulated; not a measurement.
{"formula": "SrTiO3", "space_group": "Pm-3m", "property": "relaxed structure and ground state", "method": {"name": "PBEsol", "program": "dft", "in_general": "The crystal is relaxed with density functional theory in a plane-wave PAW code, using PBEsol, a GGA functional, with spin. DFT starts from a learned potential's guess (PET-MAD or PET-OMat) where that lies near the starting structure, and from the starting structure too where the guess goes far. A few collinear magnetic orders are tried wherever a moment survives, and the relaxation keeps the starting symmetry unless such an order lowers it. All this is at 0 K, for perfectly ordered crystals, without zero-point energy, spin–orbit coupling, a Hubbard U or long-range dispersion forces."}, "structure": {"cell": {"a": 3.891}, "sites": [["Sr", "1a", 0, 0, 0], ["Ti", "1b", 0.5, 0.5, 0.5], ["O", "3c", 0, 0.5, 0.5]], "relaxed_in": "PBEsol", "starting_structure": "a measured one from the Crystallography Open Database", "before_relaxation": {"space_group": "Pm-3m", "cell": {"a": 3.905}, "sites": [["Sr", "1a", 0, 0, 0], ["Ti", "1b", 0.5, 0.5, 0.5], ["O", "3c", 0, 0.5, 0.5]]}}, "values": {"volume_Å3_per_atom": 11.78, "density_g_per_cm3": 5.17, "formation_energy_eV_per_atom": -3.253, "band_gap_eV": 1.85, "least_direct_gap_eV": 2.19, "magnetic_order": "none"}, "measured": ["Measured at an unlisted temperature: a = 3.905 Å (Longo et al., Physical Chemistry Chemical Physics, 2010; COD 7212245). The relaxed volume is 1.1% smaller."], "notes_on_the_results": {"notes": ["Relaxed SrTiO₃: space group Pm-3m, 5 atoms in the primitive cell, 11.78 Å³ per atom, 5.17 g/cm³", "Neighbours: Sr has 12 O at 2.75 Å [SrO₁₂ cuboctahedron]. Ti has 6 O at 1.95 Å [TiO₆ octahedron]. O has 2 Ti at 1.95 Å (180° apart) and 4 Sr at 2.75 Å. The shortest Sr–Ti distance is 3.37 Å, Sr–Sr 3.89 Å and Ti–Ti 3.89 Å.", "Formation energy: −3.253 eV per atom, from fcc Sr (space group Fm-3m), ω-Ti (space group P6/mmm; PBEsol puts this form 14 meV per atom lower than hcp Ti) and O₂ molecules.", "Magnetism: no moments survive from a start with parallel spins.", "Band gap (PBEsol): 1.85 eV, indirect, from R to Γ. The least direct gap is 2.19 eV, at Γ."]}, "run_times": {"this_calculation": ["PBEsol single point, 2 runs (5 atoms): 2 s (128 k-points, spin-polarised) and 2 s (686 k-points) on 4 vCPUs (Intel Xeon).", "PBEsol relaxation (5 atoms, 128 k-points, 4 steps): 3 s on 4 vCPUs (Intel Xeon).", "PBEsol single point with band energies, 2 runs (5 atoms, 128 k-points): 1 s (bands at 4 k-points) and 2 s (bands at 44 k-points) on 4 vCPUs (Intel Xeon).", "Together these used 40 vCPU-seconds."]}}